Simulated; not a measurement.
{"material": "amorphous SiO₂/largely crystalline HfO₂ with an oxide layer of 75% Po and 25% Ta", "family": "dipole layers between amorphous silica and largely crystalline hafnia", "design": {"dopant": "Po", "codopant": "Ta", "share": 25}, "added_cations_1e14_per_cm2": {"Po": 5.44, "Ta": 1.81}, "method": "Learned potentials made this structure. NEP89 quenched the two films, and PET-MAD relaxed them, and then, with every mass set to 25 u, melted the middle of the stack at 5000 K, held it at 3200 K for 4.5 ps, cooled it to 1400 K in 9 ps and then to 100 K, and relaxed it. r²SCAN at 500 eV (PAW, Γ point, dipole correction) then relaxed it for up to 12 steps, towards 0.12 eV/Å. Atoms tagged 0 stayed where the potentials put them, and those tagged 2 moved as one body. The undoped stacks' and crystalline oxides' values were calculated beforehand in the DFT code, with the same PAW files. A threshold shift is the vacuum step of a blank, which is the same stack with a layer of HfO₂, less this stack's.", "check_against_measurements": "This method missed its check: for six elements, differences between mean shifts were 0.32 V off, where 0.25 was allowed and predicting no change gives 0.44. That supports a large change's direction, and not its size. The other quantities are unchecked. No measured shift was compared for Po.", "limits": "There is no silicon channel, gate metal or fixed charge, and the layer was put at the interface by hand. The potentials have no explicit long-range electrostatics. PET-MAD's energies favour large dipoles more than r²SCAN's do, so it probably exaggerates differences between layers. The slab's free faces can set its gap. The melt's height is fixed by an assumed volume for each oxide, which the added thickness mostly repeats.", "note": "This is one small glass. Its step scatters from glass to glass by 0.6 to 1.2 V, depending on the layer, so only the mean of many is a prediction. A state's shares are as the DFT code divides it among the atoms, and another division would give other shares.", "zero_of_the_shifts": "The blank only adds HfO₂ to HfO₂, which should shift nothing, yet its vacuum step lies 0.26 ± 0.05 V from that of the stack with no layer, for an unknown cause. So the zero of these shifts is unsure by about that much, and those from the blank were mostly more negative than the measured ones.", "threshold_shift_of_all_cells_V": {"mean": -0.857, "standard_error": 0.063, "cells": 126, "mean_from_the_stack_with_no_layer": -0.587}, "r2SCAN": {"vacuum_step_hafnia_less_silica_eV": -0.173, "slab_gap_eV": 2.608, "highest_filled_state_shares": {"O": 0.95, "Si": 0.0, "Hf": 0.05, "Po": 0.0, "Ta": 0.0}, "lowest_empty_state_shares": {"O": 0.45, "Si": 0.05, "Hf": 0.01, "Po": 0.49, "Ta": 0.0}, "threshold_shift_V": -1.502, "largest_force_left_eV_per_angstrom": 0.093, "dopants": {"Po": {"effective_coordination_number": 3.51, "oxygen_bond_angstrom": 2.074, "share_of_its_oxygens_on_Si": 0.5, "share_of_its_oxygens_on_Hf": 0.5}, "Ta": {"effective_coordination_number": 5.59, "oxygen_bond_angstrom": 1.98, "share_of_its_oxygens_on_Si": 0.17, "share_of_its_oxygens_on_Hf": 0.75}}, "Si_O_Si_bridges": 39, "oxygens_on_one_Si": 18, "O_O_bonds": 0}, "structure_from_the_learned_potentials": {"cell_angstrom": [10.5, 10.5, 30.0], "elements": "O O O Si O O O Si Si Si O O O O Si O O O O O O O O O O Si Si O O O Si Si O Si O O Si O O O Si Si Si O Si O O Si O O O O O O O O Si O Si O O Si Si O Si O Si Si O Si O O O Hf O O Hf O O Hf O O O Hf O O Hf Hf Hf O O Hf Hf O O O Hf Hf O O O O O O O Hf O Hf Hf Hf O O O O O O O Hf O O Hf O O Hf O Hf O O O Hf Hf O Hf O O O O O O O O Hf Hf O O Po O O O O O O O Po O Po Po Po Ta O O Po O Ta O O O O O", "tags": "1001110110101101100000101001101011100010000010100111001000101100001101112212211111121222211122112122221221111212122211112211211111112121122221211111111111111111111111111", "positions_angstrom": [[6.258, 8.96, 12.477], [8.244, 7.063, 5.352], [1.873, 1.411, 7.171], [2.53, 5.136, 13.333], [9.896, 4.191, 15.589], [2.908, 5.958, 9.979], [1.326, 9.439, 7.44], [7.655, 5.956, 11.254], [9.593, 2.705, 9.722], [7.905, 9.722, 8.647], [8.121, 2.299, 15.161], [9.821, 8.393, 6.63], [0.122, 2.489, 10.963], [4.142, 4.946, 13.132], [4.308, 3.884, 6.56], [2.445, 1.597, 11.386], [6.151, 5.895, 11.883], [9.495, 9.501, 8.977], [7.973, 9.884, 5.436], [5.726, 4.216, 5.837], [7.394, 2.097, 5.704], [3.8, 10.243, 7.665], [8.095, 7.951, 14.431], [7.485, 3.846, 7.753], [7.434, 5.753, 9.652], [7.238, 3.66, 6.14], [0.405, 1.994, 6.92], [6.133, 3.308, 12.618], [8.494, 4.776, 12.007], [1.698, 5.361, 7.907], [7.598, 8.997, 11.549], [2.68, 9.256, 8.288], [2.149, 3.606, 9.786], [3.472, 0.833, 10.336], [4.589, 4.085, 10.684], [7.784, 0.582, 7.766], [1.443, 4.853, 6.376], [3.001, 4.612, 5.866], [8.794, 1.261, 17.506], [8.394, 4.509, 5.362], [8.338, 4.94, 8.611], [3.43, 1.327, 7.56], [1.965, 6.646, 8.846], [0.536, 7.417, 8.903], [2.198, 8.1, 13.842], [4.382, 4.26, 8.164], [9.518, 4.287, 9.483], [0.031, 8.687, 8.033], [7.431, 8.528, 7.608], [2.61, 9.991, 9.786], [4.694, 0.467, 11.284], [10.051, 6.777, 15.685], [0.649, 3.451, 6.283], [0.347, 5.81, 5.573], [7.164, 9.568, 10.063], [4.195, 2.248, 6.473], [9.213, 5.822, 5.888], [9.158, 5.789, 7.515], [7.5, 0.756, 15.09], [9.852, 1.128, 6.04], [2.371, 4.734, 14.891], [1.647, 2.995, 11.186], [8.248, 0.815, 6.212], [3.086, 7.684, 8.227], [8.273, 8.459, 6.193], [10.147, 2.132, 8.315], [9.546, 5.485, 16.539], [3.517, 4.469, 9.542], [3.798, 1.894, 9.032], [5.256, 4.555, 12.052], [10.219, 10.167, 20.358], [8.192, 7.465, 11.456], [9.254, 1.001, 22.373], [5.33, 9.837, 23.073], [5.606, 2.8, 17.328], [4.056, 2.695, 24.271], [5.53, 6.158, 22.761], [5.202, 9.432, 21.013], [9.422, 8.038, 21.773], [4.361, 4.194, 20.159], [10.313, 3.008, 18.087], [4.762, 6.116, 20.691], [0.584, 9.292, 16.489], [2.95, 7.72, 24.017], [6.583, 0.438, 16.412], [1.162, 4.371, 22.578], [5.424, 2.625, 22.731], [7.884, 0.958, 23.909], [0.492, 6.367, 22.561], [0.078, 5.521, 17.791], [8.018, 0.048, 19.42], [5.235, 9.401, 17.089], [2.71, 4.374, 23.88], [3.511, 9.675, 24.466], [8.94, 3.834, 22.075], [7.378, 6.535, 21.791], [0.091, 2.569, 22.838], [4.303, 0.634, 20.299], [6.129, 8.106, 23.562], [6.978, 5.945, 24.258], [3.916, 4.278, 22.235], [6.444, 4.343, 22.354], [8.195, 2.185, 10.421], [8.844, 9.479, 23.871], [1.255, 8.316, 23.108], [4.798, 0.028, 13.269], [6.124, 7.603, 16.398], [1.734, 2.81, 18.723], [6.899, 1.61, 18.311], [8.105, 7.58, 23.432], [5.372, 0.338, 18.641], [9.252, 2.628, 24.39], [4.126, 1.399, 14.568], [1.579, 2.704, 24.443], [1.68, 6.129, 24.322], [1.234, 0.712, 22.902], [2.607, 7.437, 18.516], [8.86, 8.646, 19.483], [0.632, 8.719, 13.876], [10.008, 5.677, 20.676], [10.341, 9.808, 22.309], [3.983, 7.748, 22.359], [0.334, 2.419, 20.562], [6.448, 6.297, 17.987], [6.267, 0.015, 24.648], [0.987, 6.255, 19.433], [3.084, 9.265, 13.154], [3.125, 2.279, 19.978], [8.822, 10.328, 15.109], [3.889, 7.908, 20.261], [8.021, 5.012, 20.576], [0.207, 8.104, 18.988], [8.016, 4.271, 23.756], [7.906, 6.812, 19.323], [6.547, 0.896, 22.344], [1.954, 6.824, 21.083], [8.563, 8.631, 17.427], [6.777, 2.71, 24.239], [9.408, 6.004, 23.768], [3.933, 0.898, 22.395], [4.135, 5.986, 24.28], [1.707, 9.47, 18.163], [2.809, 1.094, 24.041], [3.351, 9.758, 17.101], [1.764, 4.057, 12.39], [6.191, 7.547, 14.319], [8.149, 2.691, 19.622], [4.52, 5.462, 16.926], [2.506, 4.693, 19.194], [2.106, 6.67, 13.01], [2.886, 7.654, 15.27], [2.689, 2.768, 16.944], [6.734, 0.868, 13.653], [10.042, 2.216, 16.112], [5.277, 9.301, 14.861], [4.314, 3.072, 15.778], [2.627, 6.094, 16.602], [0.326, 10.262, 12.42], [9.642, 1.416, 19.448], [0.944, 0.841, 18.42], [5.289, 7.985, 18.658], [8.088, 2.73, 12.498], [0.022, 1.334, 13.503], [9.481, 8.624, 15.831], [6.274, 4.715, 19.311], [5.436, 2.481, 20.611], [7.961, 5.51, 16.891], [2.85, 9.747, 19.921], [8.792, 9.958, 12.101]]}, "structure_after_r2SCAN": {"cell_angstrom": [10.5, 10.5, 30.0], "elements": "O O O Si O O O Si Si Si O O O O Si O O O O O O O O O O Si Si O O O Si Si O Si O O Si O O O Si Si Si O Si O O Si O O O O O O O O Si O Si O O Si Si O Si O Si Si O Si O O O Hf O O Hf O O Hf O O O Hf O O Hf Hf Hf O O Hf Hf O O O Hf Hf O O O O O O O Hf O Hf Hf Hf O O O O O O O Hf O O Hf O O Hf O Hf O O O Hf Hf O Hf O O O O O O O O Hf Hf O O Po O O O O O O O Po O Po Po Po Ta O O Po O Ta O O O O O", "tags": "1001110110101101100000101001101011100010000010100111001000101100001101112212211111121222211122112122221221111212122211112211211111112121122221211111111111111111111111111", "positions_angstrom": [[6.221, 8.939, 12.425], [8.244, 7.063, 5.352], [1.873, 1.411, 7.171], [2.477, 5.15, 13.284], [9.85, 4.143, 15.448], [2.897, 5.948, 9.977], [1.326, 9.439, 7.44], [7.647, 5.952, 11.253], [9.568, 2.684, 9.726], [7.905, 9.722, 8.647], [8.089, 2.283, 15.05], [9.821, 8.393, 6.63], [0.127, 2.454, 10.936], [4.103, 4.993, 13.105], [4.308, 3.884, 6.56], [2.455, 1.596, 11.367], [6.13, 5.901, 11.863], [9.495, 9.501, 8.977], [7.973, 9.884, 5.436], [5.726, 4.216, 5.837], [7.394, 2.097, 5.704], [3.8, 10.243, 7.665], [8.029, 7.853, 14.337], [7.485, 3.846, 7.753], [7.432, 5.751, 9.645], [7.238, 3.66, 6.14], [0.405, 1.994, 6.92], [6.103, 3.343, 12.646], [8.455, 4.754, 12.001], [1.698, 5.361, 7.907], [7.573, 8.982, 11.528], [2.68, 9.256, 8.288], [2.14, 3.594, 9.74], [3.476, 0.831, 10.318], [4.571, 4.067, 10.68], [7.784, 0.582, 7.766], [1.443, 4.853, 6.376], [3.001, 4.612, 5.866], [8.702, 1.271, 17.421], [8.394, 4.509, 5.362], [8.338, 4.94, 8.611], [3.43, 1.327, 7.56], [1.965, 6.646, 8.846], [0.536, 7.417, 8.903], [2.171, 8.099, 13.735], [4.382, 4.26, 8.164], [9.506, 4.271, 9.483], [0.031, 8.687, 8.033], [7.431, 8.528, 7.608], [2.594, 9.996, 9.779], [4.72, 0.478, 11.223], [10.031, 6.771, 15.554], [0.649, 3.451, 6.283], [0.347, 5.81, 5.573], [7.148, 9.561, 10.043], [4.195, 2.248, 6.473], [9.213, 5.822, 5.888], [9.158, 5.789, 7.515], [7.43, 0.757, 15.018], [9.852, 1.128, 6.04], [2.286, 4.742, 14.82], [1.641, 2.982, 11.143], [8.248, 0.815, 6.212], [3.086, 7.684, 8.227], [8.273, 8.459, 6.193], [10.147, 2.132, 8.315], [9.564, 5.452, 16.389], [3.509, 4.461, 9.536], [3.798, 1.894, 9.032], [5.227, 4.568, 12.046], [10.219, 10.12, 20.221], [8.189, 7.46, 11.428], [9.216, 0.94, 22.247], [5.293, 9.776, 22.948], [5.424, 2.747, 17.32], [4.019, 2.634, 24.145], [5.492, 6.097, 22.635], [5.126, 9.37, 20.879], [9.343, 8.017, 21.593], [4.325, 4.137, 20.024], [10.223, 3.016, 18.002], [4.714, 6.06, 20.54], [0.483, 9.279, 16.381], [2.912, 7.659, 23.892], [6.487, 0.47, 16.318], [1.124, 4.31, 22.452], [5.386, 2.564, 22.605], [7.846, 0.897, 23.783], [0.455, 6.306, 22.435], [0.195, 5.472, 17.574], [7.978, 0.017, 19.346], [5.169, 9.374, 17.004], [2.672, 4.312, 23.754], [3.473, 9.614, 24.34], [8.919, 3.79, 21.958], [7.354, 6.454, 21.677], [0.054, 2.508, 22.712], [4.221, 0.574, 20.189], [6.091, 8.045, 23.437], [6.941, 5.884, 24.132], [3.878, 4.217, 22.109], [6.406, 4.282, 22.228], [8.186, 2.172, 10.436], [8.806, 9.418, 23.745], [1.218, 8.254, 22.982], [4.743, 0.027, 13.212], [6.051, 7.55, 16.28], [1.644, 2.82, 18.656], [6.809, 1.608, 18.282], [8.067, 7.518, 23.306], [5.34, 0.265, 18.559], [9.215, 2.567, 24.265], [4.024, 1.391, 14.462], [1.541, 2.642, 24.317], [1.642, 6.068, 24.196], [1.196, 0.651, 22.777], [2.538, 7.406, 18.348], [8.808, 8.604, 19.435], [0.612, 8.737, 13.753], [9.968, 5.623, 20.523], [10.303, 9.747, 22.184], [3.946, 7.687, 22.234], [0.305, 2.366, 20.446], [6.429, 6.271, 17.893], [6.23, -0.046, 24.523], [0.925, 6.235, 19.304], [3.055, 9.254, 13.021], [3.07, 2.234, 19.832], [8.711, 10.276, 15.024], [3.837, 7.853, 20.154], [7.983, 4.93, 20.46], [0.129, 8.059, 18.852], [7.978, 4.21, 23.63], [7.86, 6.778, 19.231], [6.509, 0.835, 22.218], [1.903, 6.792, 20.936], [8.446, 8.578, 17.339], [6.74, 2.649, 24.113], [9.371, 5.943, 23.642], [3.896, 0.837, 22.269], [4.097, 5.925, 24.154], [1.619, 9.461, 18.059], [2.771, 1.033, 23.916], [3.288, 9.736, 17.013], [1.753, 4.058, 12.322], [6.114, 7.541, 14.241], [8.106, 2.666, 19.562], [4.48, 5.41, 16.811], [2.472, 4.673, 19.067], [2.049, 6.672, 12.904], [2.868, 7.645, 15.145], [2.538, 2.728, 16.824], [6.691, 0.885, 13.558], [9.994, 2.197, 16.062], [5.244, 9.306, 14.785], [4.198, 3.036, 15.742], [2.599, 6.11, 16.53], [0.272, 10.272, 12.381], [9.583, 1.368, 19.347], [0.844, 0.837, 18.262], [5.228, 7.93, 18.536], [8.031, 2.723, 12.522], [-0.057, 1.319, 13.466], [9.372, 8.585, 15.763], [6.249, 4.663, 19.177], [5.401, 2.404, 20.449], [8.001, 5.498, 16.825], [2.769, 9.693, 19.799], [8.775, 9.951, 12.061]]}, "run_times": ["melt and quench of 2 cells with the learned potential PET-MAD, 64 runs (169 atoms): 2,143 to 4,948 s each on 4 vCPUs (AMD EPYC, Intel Xeon).", "r²SCAN relaxation, 128 runs (169 atoms): 543 to 2,041 s each on 16 vCPUs (AMD EPYC, Intel Xeon).", "HSE06 single point, 4 runs (169 atoms): 779 to 1,603 s each on 16 vCPUs (AMD EPYC)."]}